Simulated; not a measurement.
{"molecule": "nPrOH", "what": "How 1-propanol ionises, takes up an electron and breaks into ions, in the gas", "formula": "C3H8O", "smiles": "CCCO", "about": "Each species is calculated as one molecule in vacuum, in its lowest form found. Molecules are chosen to fill series, and some have never been made.", "series": ["The ions of the hydroxyl compounds ROH, in the gas", "Ions by the loss of CH2OH from the hydroxyl compounds ROH, in the gas", "Ions by the loss of OH from the hydroxyl compounds ROH, in the gas", "Ions by the loss of H from the hydroxyl compounds ROH, in the gas", "Ions by the loss of CH3 from the hydroxyl compounds ROH, in the gas"], "method": {"program": "PySCF 2.15.1, with density fitting. Our own code converges most of its orbitals, by direct minimisation, moves the atoms, and does some of its sums in a faster order.", "structures": "Relaxed in ωB97X-D3(BJ) and def2-TZVP (def2-SVP on C and H past 12 atoms), with core potentials beyond Kr, and with diffuse s and p functions for an anion. Differences of its forces gave the harmonic vibrations. Hirshfeld's charges and spins rest on spherical, spin-restricted Hartree–Fock atoms in their ground configurations, with fractional fillings.", "search": "A neutral's shapes, conformers and spins were searched with the learned potential OrbMol-v2, and then with DFT. Each ion was relaxed in its likely spins, first in def2-SVP, from the neutral's structure, from forms that the potential proposed and, with up to 8 atoms, from stretched and bent ones. It's the lowest form that any start reached, even if its bonds changed. Other isomers weren't searched for, and may lie lower.", "energies": "Differences of single points on those structures, with all electrons and scalar relativity (X2C), in x2c-TZVPPall with diffuse s, p and d functions (on H, x2c-TZVPall with a diffuse s). Each electronic state is the lowest found in ωB97X-D3(BJ), and the other methods start from it. Open shells are unrestricted, and so is a singlet where that was found to lower it. The main method is ωB97M-V, whose VV10 term is added after convergence, and B2GP-PLYP is a double hybrid. Each species has the spin that is lowest in ωB97M-V, unless all three other functionals put another lower. PBE0, and r²SCAN more so, tend to spread a hole or an extra electron too widely, which makes such ions too stable. An anion counts only if it holds its electron, in ωB97M-V and at its own structure, since the energy of one that doesn't depends on the basis.", "CCSD(T)": "On BHandHLYP's determinant of the same state, in x2c-QZVPPall with diffuse s to f functions (on H, x2c-TZVPPall with diffuse s and p). The empty orbitals are cut to the natural ones with fillings over about 10⁻⁴, and MP2 adds the rest. The valence is correlated, with the outer core of groups 1 to 12 and the filled d shell of groups 13 and 14. It isn't extrapolated to a complete basis.", "shared_terms": "Every method's value includes the same spin–orbit shift, from two-component X2C with Boettger's screening, in a split-valence basis, with 30% exact and 70% non-collinear Slater exchange, whose spin part is scaled where a transition metal's spin would otherwise change. In tests that scaling itself lowered a state by up to 0.14 eV (2% of an ionisation energy), and which states had it isn't recorded. The shift can also miss much of a degenerate level's lowering, which matters most in small radicals of heavy metals. Adiabatic values and thresholds are for 0 K, with the same unscaled zero-point energies. Vertical ones have none. An affinity is positive where the anion lies below the neutral.", "neutrals_whose_search_was_refined_in_PBE0-D3(BJ)_in_dft": ["C2H5", "nPr", "OH", "CH3"]}, "checks_against_measurements": ["On 58 measured vertical ionisation energies of main-group molecules (all closed-shell, and mostly halides, hydrides and organics), ωB97M-V is off by a mean of 0.14 eV (1.3%), which passes the limit of 3% that was set beforehand, as do its trends. Its mean signed error is -0.7%, and its largest is 0.64 eV. Its differences between related molecules are 8% off, and 123 of the 123 that are clearly not zero have the right sign. The other methods' mean errors are PBE0-D3(BJ) 2.6% on 58, r²SCAN-D4 3.9% on 58, B2GP-PLYP-D3(BJ) 1.5% on 58, CCSD(T) 0.8% on 57.", "On 34 measured adiabatic ionisation energies of main-group molecules (mostly small hydrides, halides and alkyls, and none of Ga, In, Sn or Zn), ωB97M-V is off by a mean of 0.16 eV (1.6%), which passes the limit of 3% that was set beforehand, as do its trends. Its mean signed error is -1.5%, and its largest is 0.49 eV. Its differences between related molecules are 6% off, and 62 of the 63 that are clearly not zero have the right sign. The other methods' mean errors are PBE0-D3(BJ) 2.0% on 52, r²SCAN-D4 2.6% on 52, B2GP-PLYP-D3(BJ) 1.4% on 52, CCSD(T) 0.7% on 52. Cases that ωB97M-V was probably fitted to don't count for it.", "On 16 measured thresholds of dissociative ionisation (of halomethanes, three hydrides and three carbonyls), ωB97M-V is off by a mean of 0.25 eV (2.1%), which passes the limit of 3% that was set beforehand, as do its trends. Its mean signed error is -2.1%, and its largest is 0.86 eV. Its differences between related molecules are 8% off, and 20 of the 21 that are clearly not zero have the right sign. The other methods' mean errors are PBE0-D3(BJ) 0.8% on 16, r²SCAN-D4 2.1% on 16, B2GP-PLYP-D3(BJ) 4.0% on 16, CCSD(T) 1.0% on 14.", "Vertical affinities and the other thresholds have no check of their own."], "check_of_the_search": "120 of these molecules, of up to 25 atoms, were drawn at random and calculated again from other starts, with twice the search. Of 63 main-group ones, 59 kept their ionisation energies and adiabatic affinity within 0.05 eV (about 0.5% of an ionisation energy), and in 1 a value changed by over 0.2 eV or only one search found the ion. Of 57 with a transition metal, 54 kept their ionisation energies and adiabatic affinity within 0.05 eV (about 0.5% of an ionisation energy), and in none a value changed by over 0.2 eV or only one search found the ion.", "check_in_a_second_code": "Psi4 1.11 repeated ωB97M-V's single points for 56 small molecules drawn at random, from its own first guess and with no search for the electronic state. Of 99 adiabatic ionisation energies and affinities, 88 agree within 0.02 eV (about 0.2% of an ionisation energy, or 1% of an affinity), and 9 differ by over 0.1 eV. In 8 of those Psi4's total energies are the higher, as they would be if it stopped in a higher state. The median difference is 0.3 meV. ", "ionisation": {"vertical_ionisation_energy": {"eV": {"ωB97M-V": 10.5, "PBE0-D3(BJ)": 10.31, "r²SCAN-D4": 10.11, "B2GP-PLYP-D3(BJ)": 10.67, "CCSD(T)": 10.72}, "agreement": "They agree on its sign, and span 0.61 eV (6% of ωB97M-V's).", "of_which_eV": {"spin–orbit": 0.0}}, "adiabatic_ionisation_energy": {"eV": {"ωB97M-V": 9.74, "PBE0-D3(BJ)": 9.61, "r²SCAN-D4": 9.44, "B2GP-PLYP-D3(BJ)": 9.77, "CCSD(T)": 9.94}, "agreement": "They agree on its sign, and span 0.50 eV (5% of ωB97M-V's).", "of_which_eV": {"zero-point": -0.08, "spin–orbit": 0.0}}, "the_ion's_relaxation_from_the_neutral's_structure_in_ωB97M-V_eV": -0.68, "the_orbital_that_is_emptied_in_ωB97M-V": {"percent_on": {"O 2p": 65, "H 1s": 20, "C 2p": 14}, "rms_radius_Å": 1.4, "without_that_electron_it_is_a": "doublet"}}, "attachment": {"notes": ["At the neutral's structure, nPrOH⁻ isn't bound in these calculations, so no vertical affinity is given.", "No form of nPrOH⁻ was found that holds its electron and lies less than 1 eV above nPrOH, in ωB97X-D3(BJ) and without zero-point energy."]}, "breaking": {"a_threshold_is": "The least energy that an electron has to bring, for two parts at rest in their lowest forms. An ion can appear later than that, since no barrier or rate of breaking is calculated, and attachment happens only at the molecule's resonances, which aren't calculated either. A negative threshold means that the step gives out energy. To break a bond into neutrals or an ion pair, an electron usually has to excite the molecule first, which can take several eV more than the energy given. Only the breaks that are listed were calculated, and another, such as one within a ligand or the loss of H2 or HX, may need less.", "breaks": [{"parts": [{"species": "C2H5", "name": "ethyl radical", "spins": {"C2H5": "doublet", "C2H5⁺": "singlet", "C2H5⁻": "singlet"}, "in_ωB97M-V_eV": {"adiabatic ionisation energy": 7.99, "adiabatic electron affinity": -0.24}}, {"species": "CH2OH", "name": "hydroxymethyl radical", "spins": {"CH2OH": "doublet", "CH2OH⁺": "singlet", "CH2OH⁻": "singlet"}, "in_ωB97M-V_eV": {"adiabatic ionisation energy": 7.48, "adiabatic electron affinity": -0.22}}], "thresholds": [{"bond dissociation energy at 0 K": "nPrOH → C2H5 + CH2OH", "eV": {"ωB97M-V": 3.61, "PBE0-D3(BJ)": 3.47, "r²SCAN-D4": 3.23, "B2GP-PLYP-D3(BJ)": 3.52, "CCSD(T)": 3.63}, "agreement": "They agree on its sign, and span 0.40 eV (11% of ωB97M-V's).", "of_which_eV": {"zero-point": -0.33, "spin–orbit": 0.0}}, {"dissociative ionisation": "e⁻ + nPrOH → C2H5⁺ + CH2OH + 2 e⁻", "eV": {"ωB97M-V": 11.6, "PBE0-D3(BJ)": 11.63, "r²SCAN-D4": 11.52, "B2GP-PLYP-D3(BJ)": 11.61, "CCSD(T)": 11.72}, "agreement": "They agree on its sign, and span 0.20 eV (2% of ωB97M-V's).", "of_which_eV": {"zero-point": -0.3, "spin–orbit": 0.0}, "dissociation_energy_of_nPrOH⁺_into_these_in_ωB97M-V_eV": 1.86}, {"dissociative ionisation": "e⁻ + nPrOH → C2H5 + CH2OH⁺ + 2 e⁻", "eV": {"ωB97M-V": 11.08, "PBE0-D3(BJ)": 11.12, "r²SCAN-D4": 10.97, "B2GP-PLYP-D3(BJ)": 11.04, "CCSD(T)": 11.14}, "agreement": "They agree on its sign, and span 0.17 eV (2% of ωB97M-V's).", "of_which_eV": {"zero-point": -0.24, "spin–orbit": 0.0}, "dissociation_energy_of_nPrOH⁺_into_these_in_ωB97M-V_eV": 1.34}, {"dissociative attachment": "e⁻ + nPrOH → C2H5⁻ + CH2OH", "eV": {"ωB97M-V": 3.85, "PBE0-D3(BJ)": 3.86, "r²SCAN-D4": 3.67, "B2GP-PLYP-D3(BJ)": 3.86, "CCSD(T)": 3.86}, "agreement": "They agree on its sign, and span 0.19 eV (5% of ωB97M-V's).", "of_which_eV": {"zero-point": -0.37, "spin–orbit": 0.0}}, {"dissociative attachment": "e⁻ + nPrOH → C2H5 + CH2OH⁻", "eV": {"ωB97M-V": 3.83, "PBE0-D3(BJ)": 3.88, "r²SCAN-D4": 3.66, "B2GP-PLYP-D3(BJ)": 3.84, "CCSD(T)": 3.83}, "agreement": "They agree on its sign, and span 0.22 eV (6% of ωB97M-V's).", "of_which_eV": {"zero-point": -0.38, "spin–orbit": 0.0}}, {"ion pair": "e⁻ + nPrOH → C2H5⁻ + CH2OH⁺ + e⁻", "eV": {"ωB97M-V": 11.33, "PBE0-D3(BJ)": 11.51, "r²SCAN-D4": 11.41, "B2GP-PLYP-D3(BJ)": 11.38, "CCSD(T)": 11.36}, "agreement": "They agree on its sign, and span 0.18 eV (2% of ωB97M-V's).", "of_which_eV": {"zero-point": -0.28, "spin–orbit": 0.0}}]}, {"parts": [{"species": "nPr", "name": "propyl radical", "spins": {"nPr": "doublet", "nPr⁺": "singlet", "nPr⁻": "singlet"}, "in_ωB97M-V_eV": {"adiabatic ionisation energy, to nPr⁺ (rearranged)": 7.09, "adiabatic electron affinity": -0.07}, "notes": ["nPr⁺ has 1 stretched or broken C–H bond (1.97 Å) and 1 new C–H contact at a bonding distance (1.12 Å).", "In the search's def2-SVP, the lowest form with the neutral's bonds is a singlet 0.4 eV higher, which may not be a minimum."]}, {"species": "OH", "name": "hydroxyl radical", "spins": {"OH": "doublet", "OH⁺": "triplet", "OH⁻": "singlet"}, "in_ωB97M-V_eV": {"adiabatic ionisation energy": 12.98, "adiabatic electron affinity": 1.7}}], "thresholds": [{"bond dissociation energy at 0 K": "nPrOH → nPr + OH", "eV": {"ωB97M-V": 3.98, "PBE0-D3(BJ)": 3.85, "r²SCAN-D4": 3.69, "B2GP-PLYP-D3(BJ)": 3.88, "CCSD(T)": 3.97}, "agreement": "They agree on its sign, and span 0.29 eV (7% of ωB97M-V's).", "of_which_eV": {"zero-point": -0.33, "spin–orbit": 0.0}}, {"dissociative ionisation": "e⁻ + nPrOH → nPr⁺ (rearranged) + OH + 2 e⁻", "eV": {"ωB97M-V": 11.06, "PBE0-D3(BJ)": 11.05, "r²SCAN-D4": 10.94, "B2GP-PLYP-D3(BJ)": 11.07, "CCSD(T)": 11.25}, "agreement": "They agree on its sign, and span 0.31 eV (3% of ωB97M-V's).", "of_which_eV": {"zero-point": -0.33, "spin–orbit": 0.0}, "dissociation_energy_of_nPrOH⁺_into_these_in_ωB97M-V_eV": 1.32}, {"dissociative ionisation": "e⁻ + nPrOH → nPr + OH⁺ + 2 e⁻", "eV": {"ωB97M-V": 16.95, "PBE0-D3(BJ)": 16.8, "r²SCAN-D4": 16.68, "B2GP-PLYP-D3(BJ)": 16.81, "CCSD(T)": 16.9}, "agreement": "They agree on its sign, and span 0.27 eV (2% of ωB97M-V's).", "of_which_eV": {"zero-point": -0.37, "spin–orbit": 0.0}, "dissociation_energy_of_nPrOH⁺_into_these_in_ωB97M-V_eV": 7.21}, {"dissociative attachment": "e⁻ + nPrOH → nPr⁻ + OH", "eV": {"ωB97M-V": 4.05, "PBE0-D3(BJ)": 4.03, "r²SCAN-D4": 3.9, "B2GP-PLYP-D3(BJ)": 4.02, "CCSD(T)": 3.99}, "agreement": "They agree on its sign, and span 0.15 eV (4% of ωB97M-V's).", "of_which_eV": {"zero-point": -0.38, "spin–orbit": 0.0}}, {"dissociative attachment": "e⁻ + nPrOH → nPr + OH⁻", "eV": {"ωB97M-V": 2.27, "PBE0-D3(BJ)": 2.27, "r²SCAN-D4": 2.07, "B2GP-PLYP-D3(BJ)": 2.15, "CCSD(T)": 2.19}, "agreement": "They agree on its sign, and span 0.20 eV (9% of ωB97M-V's).", "of_which_eV": {"zero-point": -0.33, "spin–orbit": 0.0}}, {"ion pair": "e⁻ + nPrOH → nPr⁺ (rearranged) + OH⁻ + e⁻", "eV": {"ωB97M-V": 9.36, "PBE0-D3(BJ)": 9.47, "r²SCAN-D4": 9.32, "B2GP-PLYP-D3(BJ)": 9.34, "CCSD(T)": 9.47}, "agreement": "They agree on its sign, and span 0.15 eV (2% of ωB97M-V's).", "of_which_eV": {"zero-point": -0.32, "spin–orbit": 0.0}}]}, {"parts": [{"species": "CH3CH2CH2O", "spins": {"CH3CH2CH2O": "doublet", "CH3CH2CH2O⁺": "singlet", "CH3CH2CH2O⁻": "singlet"}, "in_ωB97M-V_eV": {"adiabatic ionisation energy, to CH3CH2CH2O⁺ (rearranged)": 6.09, "adiabatic electron affinity": 1.63}, "notes": ["CH3CH2CH2O⁺ has 1 stretched or broken C–H bond (1.88 Å) and 1 new O–H contact at a bonding distance (0.98 Å).", "In the search's def2-SVP, the lowest form with the neutral's bonds is a triplet 3.8 eV higher, which may not be a minimum."]}, {"species": "H", "name": "hydrogen atom", "spins": {"H": "doublet", "H⁺": "singlet", "H⁻": "singlet"}, "in_ωB97M-V_eV": {"adiabatic ionisation energy": 13.45, "adiabatic electron affinity": 0.76}}], "thresholds": [{"bond dissociation energy at 0 K": "nPrOH → CH3CH2CH2O + H", "eV": {"ωB97M-V": 4.33, "PBE0-D3(BJ)": 4.18, "r²SCAN-D4": 4.13, "B2GP-PLYP-D3(BJ)": 4.32, "CCSD(T)": 4.44}, "agreement": "They agree on its sign, and span 0.31 eV (7% of ωB97M-V's).", "of_which_eV": {"zero-point": -0.41, "spin–orbit": 0.0}}, {"dissociative ionisation": "e⁻ + nPrOH → CH3CH2CH2O⁺ (rearranged) + H + 2 e⁻", "eV": {"ωB97M-V": 10.43, "PBE0-D3(BJ)": 10.37, "r²SCAN-D4": 10.37, "B2GP-PLYP-D3(BJ)": 10.43, "CCSD(T)": 10.57}, "agreement": "They agree on its sign, and span 0.20 eV (2% of ωB97M-V's).", "of_which_eV": {"zero-point": -0.31, "spin–orbit": 0.0}, "dissociation_energy_of_nPrOH⁺_into_these_in_ωB97M-V_eV": 0.68}, {"dissociative ionisation": "e⁻ + nPrOH → CH3CH2CH2O + H⁺ + 2 e⁻", "eV": {"ωB97M-V": 17.79, "PBE0-D3(BJ)": 17.81, "r²SCAN-D4": 17.74, "B2GP-PLYP-D3(BJ)": 17.9, "CCSD(T)": 18.04}, "agreement": "They agree on its sign, and span 0.30 eV (2% of ωB97M-V's).", "of_which_eV": {"zero-point": -0.41, "spin–orbit": 0.0}, "dissociation_energy_of_nPrOH⁺_into_these_in_ωB97M-V_eV": 8.04}, {"dissociative attachment": "e⁻ + nPrOH → CH3CH2CH2O⁻ + H", "eV": {"ωB97M-V": 2.7, "PBE0-D3(BJ)": 2.64, "r²SCAN-D4": 2.55, "B2GP-PLYP-D3(BJ)": 2.64, "CCSD(T)": 2.7}, "agreement": "They agree on its sign, and span 0.15 eV (6% of ωB97M-V's).", "of_which_eV": {"zero-point": -0.43, "spin–orbit": 0.0}}, {"dissociative attachment": "e⁻ + nPrOH → CH3CH2CH2O + H⁻", "eV": {"ωB97M-V": 3.57, "PBE0-D3(BJ)": 3.59, "r²SCAN-D4": 3.45, "B2GP-PLYP-D3(BJ)": 3.81, "CCSD(T)": 3.71}, "agreement": "They agree on its sign, and span 0.36 eV (10% of ωB97M-V's).", "of_which_eV": {"zero-point": -0.41, "spin–orbit": 0.0}}, {"ion pair": "e⁻ + nPrOH → CH3CH2CH2O⁺ (rearranged) + H⁻ + e⁻", "eV": {"ωB97M-V": 9.66, "PBE0-D3(BJ)": 9.79, "r²SCAN-D4": 9.7, "B2GP-PLYP-D3(BJ)": 9.92, "CCSD(T)": 9.85}, "agreement": "They agree on its sign, and span 0.26 eV (3% of ωB97M-V's).", "of_which_eV": {"zero-point": -0.31, "spin–orbit": 0.0}}]}, {"parts": [{"species": "CH3CH2CHOH", "spins": {"CH3CH2CHOH": "doublet", "CH3CH2CHOH⁺": "singlet", "CH3CH2CHOH⁻": "singlet"}, "in_ωB97M-V_eV": {"adiabatic ionisation energy": 6.43, "adiabatic electron affinity": -0.13}}, {"species": "H", "name": "hydrogen atom", "spins": {"H": "doublet", "H⁺": "singlet", "H⁻": "singlet"}, "in_ωB97M-V_eV": {"adiabatic ionisation energy": 13.45, "adiabatic electron affinity": 0.76}}], "thresholds": [{"bond dissociation energy at 0 K": "nPrOH → CH3CH2CHOH + H", "eV": {"ωB97M-V": 4.0, "PBE0-D3(BJ)": 3.83, "r²SCAN-D4": 3.78, "B2GP-PLYP-D3(BJ)": 3.93, "CCSD(T)": 4.04}, "agreement": "They agree on its sign, and span 0.26 eV (7% of ωB97M-V's).", "of_which_eV": {"zero-point": -0.38, "spin–orbit": 0.0}}, {"dissociative ionisation": "e⁻ + nPrOH → CH3CH2CHOH⁺ + H + 2 e⁻", "eV": {"ωB97M-V": 10.43, "PBE0-D3(BJ)": 10.37, "r²SCAN-D4": 10.37, "B2GP-PLYP-D3(BJ)": 10.43, "CCSD(T)": 10.57}, "agreement": "They agree on its sign, and span 0.20 eV (2% of ωB97M-V's).", "of_which_eV": {"zero-point": -0.31, "spin–orbit": 0.0}, "dissociation_energy_of_nPrOH⁺_into_these_in_ωB97M-V_eV": 0.68}, {"dissociative ionisation": "e⁻ + nPrOH → CH3CH2CHOH + H⁺ + 2 e⁻", "eV": {"ωB97M-V": 17.45, "PBE0-D3(BJ)": 17.47, "r²SCAN-D4": 17.39, "B2GP-PLYP-D3(BJ)": 17.51, "CCSD(T)": 17.64}, "agreement": "They agree on its sign, and span 0.25 eV (1% of ωB97M-V's).", "of_which_eV": {"zero-point": -0.38, "spin–orbit": 0.0}, "dissociation_energy_of_nPrOH⁺_into_these_in_ωB97M-V_eV": 7.7}, {"dissociative attachment": "e⁻ + nPrOH → CH3CH2CHOH⁻ + H", "eV": {"ωB97M-V": 4.12, "PBE0-D3(BJ)": 4.14, "r²SCAN-D4": 4.07, "B2GP-PLYP-D3(BJ)": 4.13, "CCSD(T)": 4.11}, "agreement": "They agree on its sign, and span 0.07 eV (2% of ωB97M-V's).", "of_which_eV": {"zero-point": -0.44, "spin–orbit": 0.0}}, {"dissociative attachment": "e⁻ + nPrOH → CH3CH2CHOH + H⁻", "eV": {"ωB97M-V": 3.23, "PBE0-D3(BJ)": 3.25, "r²SCAN-D4": 3.1, "B2GP-PLYP-D3(BJ)": 3.42, "CCSD(T)": 3.32}, "agreement": "They agree on its sign, and span 0.32 eV (10% of ωB97M-V's).", "of_which_eV": {"zero-point": -0.38, "spin–orbit": 0.0}}, {"ion pair": "e⁻ + nPrOH → CH3CH2CHOH⁺ + H⁻ + e⁻", "eV": {"ωB97M-V": 9.66, "PBE0-D3(BJ)": 9.79, "r²SCAN-D4": 9.69, "B2GP-PLYP-D3(BJ)": 9.92, "CCSD(T)": 9.85}, "agreement": "They agree on its sign, and span 0.26 eV (3% of ωB97M-V's).", "of_which_eV": {"zero-point": -0.31, "spin–orbit": 0.0}}]}, {"parts": [{"species": "CH2CH2OH", "spins": {"CH2CH2OH": "doublet", "CH2CH2OH⁺": "singlet", "CH2CH2OH⁻": "singlet"}, "in_ωB97M-V_eV": {"adiabatic ionisation energy, to CH2CH2OH⁺ (rearranged)": 6.29, "adiabatic electron affinity": 0.64}, "notes": ["CH2CH2OH⁺ has 1 stretched or broken C–H bond (2.07 Å) and 1 new C–H contact at a bonding distance (1.10 Å).", "In the search's def2-SVP, the lowest form with the neutral's bonds is a triplet 4.2 eV higher, which may not be a minimum."]}, {"species": "CH3", "name": "methyl radical", "spins": {"CH3": "doublet", "CH3⁺": "singlet", "CH3⁻": "singlet"}, "in_ωB97M-V_eV": {"adiabatic ionisation energy": 9.74, "adiabatic electron affinity": 0.05}}], "thresholds": [{"bond dissociation energy at 0 K": "nPrOH → CH2CH2OH + CH3", "eV": {"ωB97M-V": 3.81, "PBE0-D3(BJ)": 3.69, "r²SCAN-D4": 3.41, "B2GP-PLYP-D3(BJ)": 3.7, "CCSD(T)": 3.78}, "agreement": "They agree on its sign, and span 0.40 eV (10% of ωB97M-V's).", "of_which_eV": {"zero-point": -0.38, "spin–orbit": 0.0}}, {"dissociative ionisation": "e⁻ + nPrOH → CH2CH2OH⁺ (rearranged) + CH3 + 2 e⁻", "eV": {"ωB97M-V": 10.1, "PBE0-D3(BJ)": 10.1, "r²SCAN-D4": 9.88, "B2GP-PLYP-D3(BJ)": 10.06, "CCSD(T)": 10.2}, "agreement": "They agree on its sign, and span 0.32 eV (3% of ωB97M-V's).", "of_which_eV": {"zero-point": -0.29, "spin–orbit": 0.0}, "dissociation_energy_of_nPrOH⁺_into_these_in_ωB97M-V_eV": 0.35}, {"dissociative ionisation": "e⁻ + nPrOH → CH2CH2OH + CH3⁺ + 2 e⁻", "eV": {"ωB97M-V": 13.55, "PBE0-D3(BJ)": 13.68, "r²SCAN-D4": 13.56, "B2GP-PLYP-D3(BJ)": 13.47, "CCSD(T)": 13.59}, "agreement": "They agree on its sign, and span 0.21 eV (2% of ωB97M-V's).", "of_which_eV": {"zero-point": -0.34, "spin–orbit": 0.0}, "dissociation_energy_of_nPrOH⁺_into_these_in_ωB97M-V_eV": 3.8}, {"dissociative attachment": "e⁻ + nPrOH → CH2CH2OH⁻ + CH3", "eV": {"ωB97M-V": 3.17, "PBE0-D3(BJ)": 3.19, "r²SCAN-D4": 2.96, "B2GP-PLYP-D3(BJ)": 3.13, "CCSD(T)": 3.13}, "agreement": "They agree on its sign, and span 0.23 eV (7% of ωB97M-V's).", "of_which_eV": {"zero-point": -0.41, "spin–orbit": 0.0}}, {"dissociative attachment": "e⁻ + nPrOH → CH2CH2OH + CH3⁻", "eV": {"ωB97M-V": 3.76, "PBE0-D3(BJ)": 3.76, "r²SCAN-D4": 3.54, "B2GP-PLYP-D3(BJ)": 3.75, "CCSD(T)": 3.73}, "agreement": "They agree on its sign, and span 0.22 eV (6% of ωB97M-V's).", "of_which_eV": {"zero-point": -0.41, "spin–orbit": 0.0}}, {"ion pair": "e⁻ + nPrOH → CH2CH2OH⁺ (rearranged) + CH3⁻ + e⁻", "eV": {"ωB97M-V": 10.04, "PBE0-D3(BJ)": 10.17, "r²SCAN-D4": 10.01, "B2GP-PLYP-D3(BJ)": 10.11, "CCSD(T)": 10.15}, "agreement": "They agree on its sign, and span 0.16 eV (2% of ωB97M-V's).", "of_which_eV": {"zero-point": -0.32, "spin–orbit": 0.0}}]}], "notes": ["In ωB97M-V the lowest dissociative ionisation here is e⁻ + nPrOH → CH2CH2OH⁺ (rearranged) + CH3 + 2 e⁻, at 10.10 eV. It's the lowest in the other methods too.", "Of the thresholds given, the lowest whose ion keeps its own bonds is e⁻ + nPrOH → CH3CH2CHOH⁺ + H + 2 e⁻, at 10.43 eV.", "In ωB97M-V the lowest dissociative attachment here is e⁻ + nPrOH → nPr + OH⁻, at 2.27 eV. It's the lowest in the other methods too."]}, "structures": [{"species": "nPrOH", "spin": "singlet", "starts_relaxed": {"by the learned potential": 32, "by DFT": 3}, "in_ωB97X-D3(BJ)": {"parts": [{"part": "CH3", "count": 1, "distances_Å": {"C–H": [1.091, 1.093, 1.095]}, "Hirshfeld_charge_e": 0.01}, {"part": "CH2", "count": 1, "distances_Å": {"C–C": 1.526, "C–H": [1.095, 1.095]}, "Hirshfeld_charge_e": 0.0}, {"part": "CH2", "count": 1, "distances_Å": {"C–C": 1.518, "C–H": [1.098, 1.1]}, "Hirshfeld_charge_e": 0.06}, {"part": "OH", "count": 1, "distances_Å": {"C–O": 1.425, "O–H": 0.96}, "Hirshfeld_charge_e": -0.06}], "zero_point_energy_eV": 2.978, "atoms_Å": "C 0.000 0.000 0.000; C -0.954 -1.191 -0.003; C -2.382 -0.802 -0.341; O -2.405 -0.294 -1.672; H 1.020 -0.313 0.236; H 0.008 0.489 -0.976; H -0.305 0.741 0.746; H -0.620 -1.940 -0.729; H -0.957 -1.677 0.979; H -2.735 -0.039 0.367; H -3.038 -1.678 -0.254; H -3.298 -0.002 -1.873"}}, {"species": "nPrOH⁺", "spin": "doublet", "⟨S²⟩_in_ωB97M-V": 0.75, "starts_relaxed": {"by the learned potential": 56, "by DFT": 3}, "in_ωB97X-D3(BJ)": {"parts": [{"part": "CH3", "count": 1, "distances_Å": {"C–H": [1.089, 1.091, 1.103]}, "Hirshfeld_charge_e": 0.19, "Hirshfeld_spin": 0.09}, {"part": "CH2", "count": 1, "distances_Å": {"C–C": 1.482, "C–H": [1.09, 1.091]}, "Hirshfeld_charge_e": 0.24, "Hirshfeld_spin": 0.35}, {"part": "CH2", "count": 1, "distances_Å": {"C–C": 1.849, "C–H": [1.089, 1.091]}, "Hirshfeld_charge_e": 0.35, "Hirshfeld_spin": 0.28}, {"part": "OH", "count": 1, "distances_Å": {"C–O": 1.317, "O–H": 0.973}, "Hirshfeld_charge_e": 0.22, "Hirshfeld_spin": 0.28}], "zero_point_energy_eV": 2.902, "atoms_Å": "C 0.000 0.000 0.000; C -1.011 -0.201 1.065; C -2.669 0.334 0.445; O -2.971 -0.419 -0.593; H 0.958 -0.306 0.452; H 0.109 1.045 -0.294; H -0.163 -0.633 -0.872; H -1.242 -1.230 1.340; H -0.977 0.479 1.917; H -2.386 1.344 0.153; H -3.254 0.197 1.356; H -3.497 -1.203 -0.360"}}], "run_times": ["search over shapes, conformers and spins, with the learned potential OrbMol-v2, 5 runs (5 to 12 atoms): 15 to 27 s each on 4 vCPUs (AMD EPYC).", "ωB97X-D3(BJ) relaxations of a neutral species, with its vibrations, and its single points in four functionals and with spin–orbit coupling, and its ions at that structure, its Hartree–Fock orbitals and its dipole in small fields, in PySCF, 10 runs (1 to 12 atoms): 6 to 651 s each on 4 vCPUs (AMD EPYC, Intel Xeon).", "CCSD(T) in a quadruple-zeta basis, in PySCF, 8 runs (11 to 12 atoms): 69 to 410 s each on 8 vCPUs (AMD EPYC, Intel Xeon).", "search over the ions' shapes, conformers and spins, with the learned potential OrbMol-v2, 8 runs (4 to 12 atoms): 24 to 149 s each on 4 vCPUs (AMD EPYC).", "ωB97X-D3(BJ) relaxations of a cation, with its vibrations, and its single points in four functionals and with spin–orbit coupling, in PySCF, 10 runs (1 to 12 atoms): 4 to 734 s each on 4 vCPUs (AMD EPYC, Intel Xeon).", "ωB97X-D3(BJ) relaxations of an anion, in PySCF (12 atoms): 87 s on 4 vCPUs (AMD EPYC).", "CCSD(T) in a quadruple-zeta basis, in PySCF, 21 runs (1 to 10 atoms): 4 to 177 s each on 4 vCPUs (AMD EPYC, Intel Xeon).", "ωB97X-D3(BJ) relaxations of an anion, with its vibrations, and its single points in four functionals and with spin–orbit coupling, in PySCF, 9 runs (1 to 11 atoms): 4 to 604 s each on 4 vCPUs (AMD EPYC, Intel Xeon)."]}